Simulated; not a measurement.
{"formula": "Ag3Zn3Ga", "space_group": "P-1", "property": "relaxed structure and formation energy", "method": {"name": "r²SCAN", "program": "dft", "known_error": "On alloys and other crystals with few anions or none in our tests, it missed measured formation enthalpies by 0.05 eV per atom and volumes by 1.5% on average. Its competing phases and elements may have used any of our builds. Put on one zero, their energies agreed within 0.13 meV per atom in nine of ten, but about one magnetic run in fifty ended in another state."}, "notes": ["A learned potential took the relaxation's first steps, and DFT finished it. No distortion of lower symmetry was looked for, except any that an order of spins or orbitals brings, so the crystal may be unstable against one.", "The hull is built from a list of measured and predicted phases of these elements, in the same method. Most of those were relaxed by a learned potential and then loosely by DFT, which in a few left the potential's cell as it was.", "In our tests the cohesive energies of 22 transition metals missed by 0.4 eV per atom on average, and a compound carries its elements' errors in proportion.", "The states at the Fermi level are averaged over about 0.1 eV.", "A label such as Ag1 counts that element's sites, in the structure's order.", "The formation energy is relative to fcc Ag, hcp Zn and α-Ga.", "Our list of phases has no other structure of this formula, so none was compared."], "values": {"formation_energy_eV_per_atom": -0.002, "energy_above_hull_meV_per_atom": 42, "cohesive_energy_eV_per_atom": 2.27, "band_gap_eV": 0.0, "states_at_fermi_level_per_eV_per_atom": 0.21, "unenhanced_sommerfeld_coefficient_mJ_per_K2_per_mol_of_atoms": 0.5, "density_g_per_cm3": 8.61, "volume_Å3_per_atom": 16.24, "magnetic_order": "none", "dimensions_of_bonding": 3, "is_polar": false, "nearest_neighbours_Å": {"Zn–Ga": 2.51, "Zn–Zn": 2.52, "Ag–Zn": 2.65}, "neighbours": {"Ag1": "5 Zn at 2.74 to 3.09 Å, 1 Ga at 2.74 Å and 6 Ag at 2.77 to 3.16 Å", "Ag2": "4 Zn at 2.65 to 2.98 Å, 1 Ga at 2.73 Å and 6 Ag at 2.82 to 2.98 Å", "Ag3": "5 Zn (4 at 2.74 to 2.90 and 1 at 3.29 Å), 2 Ga at 2.81 and 3.11 Å and 6 Ag at 2.89 to 3.05 Å", "Zn1": "2 Ga at 2.51 and 2.72 Å, 4 Zn at 2.59 to 2.72 Å and 5 Ag (4 at 2.65 to 2.86 and 1 at 3.29 Å)", "Zn2": "6 Zn at 2.52 to 2.67 Å and 4 Ag at 2.67 to 2.98 Å", "Zn3": "4 Zn at 2.52 to 2.72 Å, 2 Ga at 2.59 and 2.68 Å and 5 Ag at 2.74 to 3.09 Å", "Ga": "4 Zn at 2.51 to 2.72 Å, 2 Ga at 2.70 and 2.86 Å and 4 Ag at 2.73 to 3.11 Å"}, "lowest_mixture_of_other_formulas": [{"formula": "Ag6Zn7", "space_group": "R-3m", "share_of_atoms": 0.76, "formation_energy_eV_per_atom": -0.052, "structure_is_from": "Alexandria"}, {"formula": "Ga", "share_of_atoms": 0.123}, {"formula": "Ag4ZnGa", "space_group": "Pnma", "share_of_atoms": 0.117, "formation_energy_eV_per_atom": -0.036, "structure_is_from": "Alexandria"}], "energy_above_that_mixture_meV_per_atom": 42}, "structure": {"cell": {"a": 4.908, "b": 6.602, "c": 7.712, "alpha": 74.45, "beta": 78.13, "gamma": 72.4}, "sites": [["Ag", "2i", 0.2061, 0.4602, 0.1124], ["Ag", "2i", 0.2518, 0.7705, 0.7735], ["Ag", "2i", 0.2799, 0.0274, 0.3907], ["Zn", "2i", 0.028, 0.1977, 0.7083], ["Zn", "2i", 0.2278, 0.0463, 0.0289], ["Zn", "2i", 0.4444, 0.3248, 0.7959], ["Ga", "2i", 0.306, 0.4183, 0.4592]], "relaxed_in": "r²SCAN", "before_relaxation": {"source": "a calculated one from the Alexandria database", "space_group": "P-1", "cell": {"a": 4.919, "b": 6.684, "c": 7.888, "alpha": 74.88, "beta": 78.38, "gamma": 72.52}, "sites": [["Ag", "2i", 0.1983, 0.4653, 0.1153], ["Ag", "2i", 0.2553, 0.7698, 0.7752], ["Ag", "2i", 0.281, 0.0246, 0.3912], ["Zn", "2i", 0.032, 0.195, 0.7074], ["Zn", "2i", 0.2261, 0.048, 0.0302], ["Zn", "2i", 0.4439, 0.326, 0.8002], ["Ga", "2i", 0.307, 0.4158, 0.4591]]}}, "notes_on_the_results": {"notes": ["No lower state came from starting with parallel spins."]}, "run_times": {"relaxation_and_ground_state": ["The learned potential PET-MAD, first guess at the structure, which DFT may not use (14 atoms): 22 s on 4 vCPUs (AMD EPYC).", "r²SCAN single point, 5 runs (14 atoms): from 9 s to 39 s (both of those: 140 k-points, spin-polarised, light settings) on 16 vCPUs, summing to 88 s.", "r²SCAN relaxation, 2 runs (14 atoms): 23 s (192 k-points, 6 steps) and 57 s (420 k-points, 5 steps) on 16 vCPUs.", "r²SCAN single point with band energies (14 atoms, 216 k-points, bands at 524 k-points): 36 s on 16 vCPUs (Intel Xeon).", "Together these used 56 vCPU-minutes."]}}